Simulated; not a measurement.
{"material": "amorphous SiO₂/largely crystalline HfO₂ with an oxide layer of 75% Dy and 25% La", "family": "dipole layers between amorphous silica and largely crystalline hafnia", "design": {"dopant": "La", "codopant": "Dy", "share": 75}, "added_cations_1e14_per_cm2": {"Dy": 5.44, "La": 1.81}, "method": "Learned potentials made this structure. NEP89 quenched the two films, and PET-MAD relaxed them, and then, with every mass set to 25 u, melted the middle of the stack at 5000 K, held it at 3200 K for 4.5 ps, cooled it to 1400 K in 9 ps and then to 100 K, and relaxed it. r²SCAN in our DFT code at 500 eV (PAW, Γ point, dipole correction) then relaxed it for up to 12 steps, towards 0.12 eV/Å. Atoms tagged 0 stayed where the potentials put them, and those tagged 2 moved as one body. The undoped stacks' and crystalline oxides' values were calculated beforehand in our DFT code, with the same PAW files. A threshold shift is the vacuum step of a blank, which is the same stack with a layer of HfO₂, less this stack's. The learned potential is poor for open 4f shells, so it melted Y in place of Dy, and only the DFT relaxation tells the two apart. There Dy is trivalent, with its 4f electrons held in the core, so their levels are left out of the gap.", "check_against_measurements": "This method missed its check: for six elements, differences between mean shifts were 0.32 V off, where 0.25 was allowed and predicting no change gives 0.44. That supports a large change's direction, and not its size. The other quantities are unchecked. Measured with Dy alone, in other stacks: about −0.25 V from a 1 nm cap, of which an unknown share reached the interface (Van Elshocht et al., Journal of Vacuum Science and Technology B 27, 209, 2009).", "limits": "There is no silicon channel, gate metal or fixed charge, and the layer was put at the interface by hand. The potentials have no explicit long-range electrostatics. PET-MAD's energies favour large dipoles more than r²SCAN's do, so it probably exaggerates differences between layers. The slab's free faces can set its gap. The melt's height is fixed by an assumed volume for each oxide, which the added thickness mostly repeats.", "note": "This is one small glass. Its step scatters from glass to glass by 0.6 to 1.2 V, depending on the layer, so only the mean of many is a prediction. A state's shares are as our DFT code divides it among the atoms, and another division would give other shares.", "caution": "Some of these results are doubtful; see the notes after them.", "zero_of_the_shifts": "The blank only adds HfO₂ to HfO₂, which should shift nothing, yet its vacuum step lies 0.26 ± 0.05 V from that of the stack with no layer, for an unknown cause. So the zero of these shifts is unsure by about that much, and those from the blank were mostly more negative than the measured ones.", "threshold_shift_of_all_cells_V": {"mean": -0.403, "standard_error": 0.076, "cells": 128, "mean_from_the_stack_with_no_layer": -0.138}, "r2SCAN": {"vacuum_step_hafnia_less_silica_eV": -1.749, "slab_gap_eV": 4.174, "highest_filled_state_shares": {"O": 0.95, "Si": 0.0, "Hf": 0.03, "Dy": 0.02, "La": 0.0}, "lowest_empty_state_shares": {"O": 0.4, "Si": 0.0, "Hf": 0.6, "Dy": 0.0, "La": 0.0}, "threshold_shift_V": 0.742, "largest_force_left_eV_per_angstrom": 0.221, "dopants": {"Dy": {"effective_coordination_number": 5.42, "oxygen_bond_angstrom": 2.26, "share_of_its_oxygens_on_Si": 0.38, "share_of_its_oxygens_on_Hf": 0.65}, "La": {"effective_coordination_number": 4.07, "oxygen_bond_angstrom": 2.37, "share_of_its_oxygens_on_Si": 0.57, "share_of_its_oxygens_on_Hf": 0.29}}, "Si_O_Si_bridges": 41, "oxygens_on_one_Si": 14, "O_O_bonds": 0}, "structure_from_the_learned_potentials": {"cell_angstrom": [10.5, 10.5, 29.0], "elements": "O Si O Si O O O O O O Si O Si O O O O Si O Si O O O Si O O Si O O O O Si Si Si O O Si O Si O O O O O O O Si Si Si O Si O Si Si O Si O O O O Si O Si Si O O O O O O Si O O Hf O O Hf Hf Hf Hf O Hf O O Hf O Hf Hf Hf Hf O Hf O O O Hf O O Hf Hf O O O O O O O O O O O Hf Hf O O O O O Hf O Hf Hf O Hf Hf O O O Hf O O O O O O O Hf O O O O O O O Dy O Dy O O O La O O O La O O Dy O O Dy O Dy Dy", "tags": "01110011101001001010010001100110000011100011000111010000011110111111101121121222211212222111122112211222212212121121222121121112222112111112121111111111111111111111", "positions_angstrom": [[3.092, 1.121, 7.422], [0.882, 9.226, 10.466], [5.375, 5.54, 9.525], [6.025, 9.158, 10.721], [2.183, 6.984, 5.631], [3.866, 6.94, 7.672], [1.958, 2.202, 9.479], [10.348, 8.076, 9.857], [2.466, 4.877, 16.486], [9.058, 6.115, 8.34], [6.29, 0.146, 15.829], [5.565, 9.463, 7.264], [1.804, 0.98, 8.388], [0.401, 5.492, 10.15], [3.583, 2.873, 5.608], [0.832, 9.074, 6.27], [7.676, 1.605, 10.146], [8.568, 6.41, 6.83], [1.649, 10.118, 9.316], [7.041, 9.083, 7.826], [3.903, 4.361, 7.905], [9.374, 4.827, 12.164], [1.005, 6.893, 7.943], [4.42, 4.039, 6.391], [9.868, 6.897, 5.941], [4.726, 8.178, 10.938], [0.741, 7.56, 15.382], [9.535, 0.22, 5.262], [8.294, 2.97, 7.891], [3.282, 4.061, 11.007], [6.87, 9.012, 12.094], [8.001, 0.454, 5.794], [0.483, 0.132, 5.996], [3.167, 1.306, 5.817], [6.786, 10.088, 5.056], [8.024, 4.979, 6.207], [3.305, 7.409, 11.097], [5.528, 4.789, 12.015], [6.196, 1.559, 10.862], [7.524, 7.674, 7.072], [7.779, 2.079, 5.616], [0.487, 0.898, 7.443], [6.94, 8.794, 9.411], [6.214, 1.713, 12.452], [7.997, 10.326, 7.324], [5.934, 3.531, 6.598], [3.774, 6.914, 6.027], [8.299, 2.97, 9.509], [3.892, 4.828, 12.311], [2.083, 8.418, 11.271], [7.532, 3.424, 6.54], [3.516, 6.43, 12.432], [3.947, 5.738, 8.778], [5.308, 9.598, 5.667], [4.627, 8.132, 5.316], [0.841, 7.464, 6.419], [4.285, 0.281, 5.25], [7.498, 4.251, 10.142], [0.402, 6.024, 14.967], [10.478, 10.012, 11.522], [2.324, 2.694, 10.994], [4.343, 5.45, 5.563], [10.422, 6.627, 9.118], [5.929, 4.347, 10.46], [9.799, 3.157, 9.997], [1.042, 3.379, 11.777], [5.401, 2.825, 10.178], [2.977, 6.389, 9.893], [2.99, 1.579, 11.922], [1.712, 0.873, 5.185], [10.348, 4.253, 11.066], [5.479, 0.159, 10.45], [3.731, 3.088, 21.937], [6.492, 4.848, 17.232], [5.385, 0.156, 17.265], [8.932, 8.335, 23.891], [1.104, 8.527, 18.528], [10.228, 3.084, 23.52], [2.317, 8.336, 22.419], [4.98, 3.084, 23.521], [6.452, 10.084, 22.129], [9.103, 2.561, 16.175], [8.186, 2.966, 18.112], [8.981, 6.583, 21.934], [8.93, 9.909, 19.852], [8.931, 1.337, 23.891], [10.228, 6.583, 23.519], [10.23, 10.083, 23.52], [7.565, 1.334, 22.416], [3.924, 2.892, 19.748], [2.444, 8.352, 20.251], [9.131, 3.299, 19.85], [2.702, 2.837, 18.178], [8.98, 10.083, 21.934], [3.682, 8.337, 23.895], [8.72, 6.523, 19.73], [4.982, 8.284, 19.442], [3.682, 4.841, 23.896], [2.316, 4.837, 22.42], [3.717, 6.443, 16.539], [7.557, 6.43, 18.04], [0.873, 4.834, 23.942], [3.682, 1.337, 23.894], [8.932, 4.836, 23.892], [1.203, 6.586, 22.131], [4.766, 8.209, 16.292], [8.982, 3.084, 21.933], [6.125, 8.333, 23.94], [10.211, 0.974, 16.701], [6.454, 3.084, 22.131], [2.281, 6.719, 18.3], [4.98, 10.083, 23.521], [1.485, 4.542, 18.275], [2.41, 10.125, 17.875], [6.124, 1.334, 23.942], [9.965, 3.138, 14.526], [1.203, 3.084, 22.132], [1.203, 10.086, 22.131], [7.566, 4.834, 22.416], [8.058, 1.406, 20.204], [2.315, 1.336, 22.42], [3.726, 6.753, 19.788], [10.184, 5.159, 19.222], [7.565, 8.335, 22.416], [6.702, 1.512, 18.41], [7.882, 4.324, 15.891], [7.686, 10.156, 18.341], [3.731, 10.085, 21.936], [4.979, 6.583, 23.52], [6.452, 6.584, 22.129], [3.732, 6.587, 21.936], [10.075, 8.052, 19.677], [0.227, 10.389, 19.142], [0.874, 8.334, 23.944], [7.774, 4.812, 20.338], [2.657, 1.396, 20.298], [1.09, 1.404, 18.037], [5.28, 1.326, 19.823], [2.827, 4.76, 20.092], [0.874, 1.334, 23.944], [8.01, 7.196, 13.901], [6.124, 4.833, 23.942], [7.684, 8.283, 20.286], [4.8, 5.964, 18.233], [3.289, 9.99, 15.856], [5.399, 5.63, 15.727], [6.437, 8.383, 17.793], [7.148, 9.299, 15.604], [7.194, 1.483, 16.109], [2.694, 1.534, 15.175], [5.995, 7.722, 14.001], [5.557, 3.316, 18.259], [5.126, 0.126, 14.679], [0.413, 2.662, 19.446], [9.071, 9.429, 13.12], [0.41, 3.382, 16.991], [0.219, 8.662, 14.343], [1.608, 3.501, 14.948], [0.191, 7.939, 16.896], [3.508, 4.025, 13.658], [4.318, 1.881, 13.507], [2.392, 7.798, 15.553], [3.886, 10.134, 19.719], [9.034, 5.272, 14.164]]}, "structure_after_r2SCAN": {"cell_angstrom": [10.5, 10.5, 29.0], "elements": "O Si O Si O O O O O O Si O Si O O O O Si O Si O O O Si O O Si O O O O Si Si Si O O Si O Si O O O O O O O Si Si Si O Si O Si Si O Si O O O O Si O Si Si O O O O O O Si O O Hf O O Hf Hf Hf Hf O Hf O O Hf O Hf Hf Hf Hf O Hf O O O Hf O O Hf Hf O O O O O O O O O O O Hf Hf O O O O O Hf O Hf Hf O Hf Hf O O O Hf O O O O O O O Hf O O O O O O O Dy O Dy O O O La O O O La O O Dy O O Dy O Dy Dy", "tags": "01110011101001001010010001100110000011100011000111010000011110111111101121121222211212222111122112211222212212121121222121121112222112111112121111111111111111111111", "positions_angstrom": [[3.092, 1.121, 7.422], [0.908, 9.208, 10.504], [5.395, 5.566, 9.491], [6.065, 9.204, 10.716], [2.183, 6.984, 5.631], [3.866, 6.94, 7.672], [1.968, 2.201, 9.477], [10.449, 7.958, 9.964], [2.376, 4.476, 15.97], [9.058, 6.115, 8.34], [6.065, -0.184, 15.473], [5.565, 9.463, 7.264], [1.804, 0.98, 8.388], [0.519, 5.308, 9.926], [3.583, 2.873, 5.608], [0.832, 9.074, 6.27], [7.59, 1.561, 10.14], [8.568, 6.41, 6.83], [1.627, 10.114, 9.323], [7.041, 9.083, 7.826], [3.903, 4.361, 7.905], [9.311, 4.89, 11.8], [1.005, 6.893, 7.943], [4.42, 4.039, 6.391], [9.868, 6.897, 5.941], [4.828, 8.14, 11.025], [0.798, 7.019, 14.88], [9.535, 0.22, 5.262], [8.294, 2.97, 7.891], [3.285, 4.082, 10.922], [6.95, 9.121, 12.053], [8.001, 0.454, 5.794], [0.483, 0.132, 5.996], [3.167, 1.306, 5.817], [6.786, 10.088, 5.056], [8.024, 4.979, 6.207], [3.357, 7.425, 11.088], [5.565, 4.787, 11.939], [6.1, 1.57, 10.829], [7.524, 7.674, 7.072], [7.779, 2.079, 5.616], [0.487, 0.898, 7.443], [6.944, 8.812, 9.408], [6.05, 1.808, 12.412], [7.997, 10.326, 7.324], [5.934, 3.531, 6.598], [3.774, 6.914, 6.027], [8.282, 2.883, 9.495], [3.932, 4.793, 12.236], [2.196, 8.493, 11.306], [7.532, 3.424, 6.54], [3.569, 6.396, 12.385], [3.947, 5.738, 8.778], [5.308, 9.598, 5.667], [4.627, 8.132, 5.316], [0.841, 7.464, 6.419], [4.285, 0.281, 5.25], [7.496, 4.194, 10.071], [0.349, 5.556, 14.333], [10.501, 9.983, 11.56], [2.35, 2.708, 10.964], [4.343, 5.45, 5.563], [10.448, 6.573, 9.106], [5.939, 4.333, 10.374], [9.797, 2.973, 9.98], [1.054, 3.401, 11.75], [5.354, 2.833, 10.086], [2.997, 6.431, 9.886], [2.967, 1.636, 11.973], [1.712, 0.873, 5.185], [10.368, 4.182, 10.894], [5.397, 0.156, 10.447], [3.787, 2.708, 21.329], [6.53, 4.474, 16.854], [5.339, -0.242, 16.971], [8.988, 7.954, 23.284], [1.142, 8.103, 17.963], [10.285, 2.703, 22.912], [2.373, 7.955, 21.811], [5.037, 2.703, 22.914], [6.508, 9.703, 21.522], [8.921, 2.234, 15.559], [8.146, 2.64, 17.567], [9.037, 6.202, 21.326], [9.016, 9.54, 19.222], [8.987, 0.956, 23.284], [10.284, 6.202, 22.912], [10.286, 9.702, 22.913], [7.622, 0.953, 21.808], [3.9, 2.499, 19.172], [2.463, 8.005, 19.651], [9.23, 2.899, 19.241], [2.71, 2.4, 17.578], [9.037, 9.702, 21.327], [3.739, 7.956, 23.287], [8.796, 6.148, 19.156], [4.998, 7.921, 18.953], [3.738, 4.46, 23.288], [2.372, 4.456, 21.812], [3.755, 5.96, 16.023], [7.639, 6.096, 17.482], [0.929, 4.454, 23.334], [3.738, 0.956, 23.286], [8.988, 4.455, 23.285], [1.26, 6.205, 21.523], [4.656, 7.841, 15.802], [9.038, 2.704, 21.326], [6.181, 7.952, 23.332], [9.99, 0.541, 15.772], [6.51, 2.703, 21.523], [2.394, 6.354, 17.724], [5.036, 9.702, 22.913], [1.463, 4.02, 17.706], [2.388, 9.616, 17.135], [6.18, 0.953, 23.335], [9.685, 2.871, 13.893], [1.259, 2.704, 21.525], [1.259, 9.705, 21.524], [7.623, 4.453, 21.808], [8.13, 1.026, 19.624], [2.372, 0.955, 21.812], [3.76, 6.384, 19.221], [10.242, 4.74, 18.687], [7.622, 7.954, 21.809], [6.7, 1.137, 17.975], [7.769, 3.967, 15.394], [7.714, 9.79, 17.783], [3.787, 9.705, 21.328], [5.036, 6.203, 22.912], [6.508, 6.203, 21.522], [3.788, 6.206, 21.328], [10.152, 7.693, 19.172], [0.176, 9.98, 18.211], [0.93, 7.954, 23.336], [7.824, 4.436, 19.726], [2.678, 0.995, 19.741], [1.081, 0.969, 16.926], [5.301, 0.959, 19.377], [2.822, 4.359, 19.513], [0.93, 0.953, 23.336], [8.082, 7.101, 13.655], [6.18, 4.452, 23.334], [7.736, 7.903, 19.66], [4.902, 5.576, 17.754], [2.941, 9.346, 15.071], [5.493, 5.266, 15.283], [6.431, 8.002, 17.334], [7.012, 9.048, 15.189], [6.939, 1.193, 15.622], [2.263, 1.109, 15.069], [5.981, 7.506, 13.605], [5.53, 2.922, 17.78], [4.852, -0.2, 14.366], [0.408, 2.193, 18.583], [9.14, 9.333, 13.249], [0.292, 2.986, 16.271], [0.506, 8.361, 14.028], [1.302, 3.372, 14.289], [0.231, 7.296, 16.391], [3.507, 3.968, 13.543], [4.282, 1.825, 13.594], [2.435, 7.117, 14.943], [3.882, 9.791, 19.025], [8.798, 5.064, 13.775]]}, "notes_on_the_results": {"known_limit": "Where our DFT code holds a lanthanide's 4f shell in the core, it uses pslibrary's PAW files with an added f projector. That projector was set by agreement with VASP, so a repeat in VASP isn't wholly independent. "}, "run_times": ["melt and quench of 2 cells with the learned potential PET-MAD, 64 runs (164 atoms): 2,496 to 7,906 s each on 4 vCPUs (AMD EPYC, Intel Xeon).", "r²SCAN relaxation in our DFT code, 128 runs (164 atoms): 144 to 1,318 s each on 16 vCPUs (AMD EPYC, Intel Xeon).", "HSE06 single point in our DFT code, 4 runs (164 atoms): 440 to 667 s each on 16 vCPUs (AMD EPYC)."]}